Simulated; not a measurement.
{"material": "I4/mmm Mn₃Ga(001) on P4/mmm CoPt(001)", "family": "joints between two conductors", "design": {"substrate": "CoPt", "film": "Mn3Ga", "fit": 1}, "method": "One abrupt interface between two stoichiometric slabs in vacuum, at 0 K, with the film strained to the substrate. Indices are on the axes of each space group's standard setting. Each crystal was relaxed beforehand in r²SCAN+rVV10 in VASP. The learned potential PET-MAD ranked its faces and endings, and with D3 chose the arrangement, and but for magnetic metals and some other magnets set the film's thinning and inner displacements and each slab's far face, which DFT holds as they are. r²SCAN+rVV10 in our DFT code (PAW, 480 eV, dipole correction) relaxed up to 6 Å on each side of the interface, and the same atoms of each slab alone, for up to three pairs of endings. The values are those of the pair with the highest work of separation less the cost of its two cuts, which is the potential's less what the bare slabs gain in DFT.", "check_against_measurements": {"summary": "The works were compared with published values for 30 pairs. The 6 pairs of solid elements, whose values rest on estimated surface energies, were 0.27 J/m² off (root mean square), but the 24 of a metal on a carbide, nitride or boride, mostly measured as liquid drops and then raised by 28% (the median by which the solid metals' calculated surface energies exceed their liquids' measured surface tensions), were 1.3 J/m² too high on average, and their differences hardly beat predicting none (1.15 against 1.26 J/m²). The work functions of 41 faces, nearly all of elements, were 0.31 eV off, and 0.11 eV too low on average. Works between other compounds, and the distance, are unchecked. About a fifth of the library was added after this comparison: most of its magnets, ordered alloys and semimetals, every crystal of over 24 atoms, and those with Pr, Nd or a noble gas.", "properties": {"work of separation": {"bar": "missed, with an error in a change of 1.18 J/m², against a bar of 0.45 and 1.44 for predicting no change", "least_change_taken_as_resolved": "1.45 J/m²"}, "contact potential": {"bar": "missed, with an error in a change of 0.41 eV, against a bar of 0.30 and 0.82 for predicting no change", "least_change_taken_as_resolved": "0.45 eV"}}}, "warnings": ["r²SCAN often makes a magnetic metal's moments too large, as it may Mn₃Ga's.", "Only one relative direction of the two magnets' spins was tried, with their net moments parallel.", "Nothing tests how far the two crystals would react in time, or whether this interface could be grown. Other faces, endings or oxygen contents can give very different values."], "substrate": {"formula": "CoPt", "space_group": "P4/mmm", "lattice_lengths_A": [2.672, 2.672, 3.711], "face": "(001)", "cells_in_the_ending": 1, "outer_planes_before_relaxing": "Pt, Co at 1.9 Å", "on_the_relaxed_bare_face": "each element's outermost atom lies at a depth of 0.0 Å for Pt and 1.8 Å for Co", "bare_work_function_eV": 5.23}, "film": {"formula": "Mn3Ga", "space_group": "I4/mmm", "lattice_lengths_A": [3.802, 3.802, 7.279], "face": "(001)", "cells_in_the_ending": 1, "outer_planes_before_relaxing": "Mn₂, MnGa at 1.8 Å", "on_the_relaxed_bare_face": "each element's outermost atom lies at a depth of 0.0 Å for Mn and 2.0 Å for Ga", "note": "The lattice lengths are the unstrained crystal's, and the bare levels the strained film's.", "bare_work_function_eV": 4.29}, "fit": "1 cell of Mn₃Ga(001) on 2 of CoPt(001), with [010] along [110], in 14.3 Å² and 32 atoms; the film is strained by −0.6% and −0.6% in the plane and +0.7% along its normal", "values": {"work_of_separation_J_per_m2": 5.27, "shortest_distance_across_A": 2.69, "contact_potential_eV": -0.94}, "standard_errors": {"work_of_separation_J_per_m2": 0.03, "contact_potential_eV": 0.37, "shortest_distance_across_A": 0.08}, "definitions": {"work_of_separation_J_per_m2": "The energy to part the interface into two relaxed slabs, with the film still strained.", "shortest_distance_across_A": "The shortest distance between an atom of the substrate and one of the film.", "contact_potential_eV": "The film's work function less the substrate's, on the bare faces that join.", "standard_errors": "Rough allowances for tied endings, a field in a slab, charge in r²SCAN's bands or a semimetal's gap on the k-mesh. They aren't statistical, and leave out the method's own error."}, "search": ["the learned potential PET-MAD, with D3's dispersion, relaxed 32 placings of 4 pairs of endings, and has a work of separation of 7.51 J/m² for this one", "CoPt ends, before relaxing and in one cell of its face, in Pt, Co at 1.9 Å", "Mn₃Ga ends, before relaxing and in one cell of its face, in Mn₂, MnGa at 1.8 Å", "the potential has no spin, and was given Ni in place of Co and V in place of Mn", "in the search, ferromagnetic CoPt kept its bulk's structure throughout", "in the search, magnetic Mn₃Ga kept its bulk's structure throughout"], "other_endings": ["in the same DFT with CoPt ending in Co, Pt at 1.9 Å, which ranks 0.02 J/m² behind: contact potential −0.20 eV and work of separation 5.32 J/m², with a bare work function of 4.50 eV for CoPt and Mn–Co nearest across (its joined cell's furthest atom, of Ga, moved 0.11 Å)", "in the same DFT with CoPt ending in Co, Pt at 1.9 Å and Mn₃Ga ending in MnGa, Mn₂ at 1.8 Å, which ranks 1.25 J/m² behind: contact potential −0.13 eV and work of separation 4.11 J/m², with a bare work function of 4.50 eV for CoPt, a bare work function of 4.36 eV for Mn₃Ga and Ga–Co nearest across (its joined cell's furthest atom, of Mn, moved 0.11 Å)", "another pair of endings ties with the first, in this ranking or in the potential's alone, so its values could have come first"], "bonding": "shortest distance across 2.69 Å (Mn–Pt, the film's atom first); contacts within 1.17 times their covalent radii and 0.7 Å of both atoms' shortest: Mn–Pt 56.0 per nm² at 2.69–2.71 Å", "magnetism": ["bulk Mn₃Ga is ferrimagnetic, with 3.7 µB on Mn (opposed) and 2.9 µB on Mn and 2.0 µB for each formula unit, which came lowest from 10 collinear starts in VASP's r²SCAN before it was relaxed, by 82 meV for each magnetic atom; longer and non-collinear orders weren't tried, and the real crystal's may differ", "in our DFT code's spheres, which differ from VASP's, its magnetic atoms nearest the interface have 3.7 µB on Mn, against 4.0 µB on Mn at the bare face; inside the slab they have 2.9 to 3.6 µB on Mn", "with spins started as in the bulk, the joined cell has 28.6 µB, and its parts 29.7"], "moments_of_the_structures_atoms_bohr_magnetons": [2.17, 0.38, 2.2, 0.39, 2.19, 0.4, 2.17, 0.34, 2.17, 0.38, 2.2, 0.39, 2.19, 0.41, 2.17, 0.37, -3.94, 0.06, 2.79, 2.79, -3.57, -0.08, 2.91, 2.91, -3.55, -0.08, 2.66, 2.66, -3.6, -0.09, 3.72, 3.72], "structure": {"cell_A": [[2.672, 2.672, 0.0], [-2.672, 2.672, 0.0], [0.0, 0.0, 40.96]], "symbols": "Co Pt Co Pt Co Pt Co Pt Co Pt Co Pt Co Pt Co Pt Mn Ga Mn Mn Mn Ga Mn Mn Mn Ga Mn Mn Mn Ga Mn Mn", "substrate_atoms": 16, "positions_from_the_learned_potential_A": [[0.0, 0.0, 6.65], [1.34, 1.34, 8.5], [0.0, 0.0, 10.36], [1.34, 1.34, 12.21], [0.0, 0.0, 14.07], [1.34, 1.34, 15.92], [0.0, 0.0, 17.78], [1.34, 1.34, 19.63], [0.0, 2.67, 6.65], [-1.34, 1.34, 8.5], [0.0, 2.67, 10.36], [-1.34, 1.34, 12.21], [0.0, 2.67, 14.07], [-1.34, 1.34, 15.92], [0.0, 2.67, 17.78], [-1.34, 1.34, 19.63], [-1.34, 4.0, 34.31], [1.34, 4.0, 34.31], [0.0, 5.34, 32.48], [0.0, 2.67, 32.48], [1.34, 4.0, 30.65], [-1.34, 4.0, 30.65], [0.0, 2.67, 28.82], [0.0, 5.34, 28.82], [-1.34, 4.0, 26.99], [1.34, 4.0, 26.99], [0.0, 5.34, 25.15], [0.0, 2.67, 25.15], [1.34, 4.0, 23.32], [-1.34, 4.0, 23.32], [0.0, 2.67, 21.49], [0.0, 5.34, 21.49]], "relaxed_positions_A": [[0.0, 0.0, 6.65], [1.34, 1.34, 8.5], [0.0, 0.0, 10.36], [1.34, 1.34, 12.21], [0.0, 0.0, 14.07], [1.34, 1.33, 15.9], [0.0, -0.0, 17.75], [1.34, 1.33, 19.59], [0.0, 2.67, 6.65], [-1.34, 1.34, 8.5], [0.0, 2.67, 10.36], [-1.34, 1.34, 12.21], [0.0, 2.67, 14.07], [-1.34, 1.33, 15.89], [0.0, 2.67, 17.75], [-1.34, 1.33, 19.57], [-1.34, 4.0, 34.33], [1.34, 4.0, 34.33], [0.0, 5.34, 32.5], [0.0, 2.66, 32.5], [1.34, 4.0, 30.67], [-1.34, 4.0, 30.67], [0.0, 2.66, 28.84], [0.0, 5.34, 28.84], [-1.34, 4.0, 27.01], [1.34, 4.0, 27.01], [0.0, 5.34, 25.21], [0.0, 2.66, 25.21], [1.34, 4.0, 23.41], [-1.34, 4.0, 23.44], [0.0, 2.67, 21.5], [0.0, 5.34, 21.5]], "largest_force_eV_per_A": 0.029}, "run_times": ["structure search with the learned potential PET-MAD and D3 (32 atoms): 84 s on 16 vCPUs (AMD EPYC).", "r²SCAN+rVV10 relaxation of a slab in our DFT code, 6 runs (16 to 32 atoms): 35 to 553 s each on 16 vCPUs (AMD EPYC, Intel Xeon).", "r²SCAN+rVV10 single point of a slab in our DFT code, 7 runs (16 to 32 atoms): 44 to 407 s each on 16 vCPUs (AMD EPYC, Intel Xeon).", "r²SCAN+rVV10 relaxation of a slab in our DFT code (32 atoms): 771 s on 16 vCPUs (Intel Xeon)."]}